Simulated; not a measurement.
{"material": "amorphous SiO₂/largely crystalline HfO₂ with an oxide layer of 75% P and 25% Ga", "family": "dipole layers between amorphous silica and largely crystalline hafnia", "design": {"dopant": "P", "codopant": "Ga", "share": 25}, "added_cations_1e14_per_cm2": {"Ga": 1.81, "P": 5.44}, "method": "Learned potentials made this structure. NEP89 quenched the two films, and PET-MAD relaxed them, and then, with every mass set to 25 u, melted the middle of the stack at 5000 K, held it at 3200 K for 4.5 ps, cooled it to 1400 K in 9 ps and then to 100 K, and relaxed it. r²SCAN at 500 eV (PAW, Γ point, dipole correction) then relaxed it for up to 12 steps, towards 0.12 eV/Å. Atoms tagged 0 stayed where the potentials put them, and those tagged 2 moved as one body. The undoped stacks' and crystalline oxides' values were calculated beforehand in the DFT code, with the same PAW files. A threshold shift is the vacuum step of a blank, which is the same stack with a layer of HfO₂, less this stack's. In trials with P alone, no chain of bonds joined the silica to the hafnia in 3 of 16 cells. The shift of such a cell is that of two separate faces with the oxide between them, and not of a bonded gate stack.", "check_against_measurements": "This method missed its check: for six elements, differences between mean shifts were 0.32 V off, where 0.25 was allowed and predicting no change gives 0.44. That supports a large change's direction, and not its size. The other quantities are unchecked. No measured shift was compared for Ga. No measured shift was compared for P.", "limits": "There is no silicon channel, gate metal or fixed charge, and the layer was put at the interface by hand. The potentials have no explicit long-range electrostatics. PET-MAD's energies favour large dipoles more than r²SCAN's do, so it probably exaggerates differences between layers. The slab's free faces can set its gap. The melt's height is fixed by an assumed volume for each oxide, which the added thickness mostly repeats.", "note": "This is one small glass. Its step scatters from glass to glass by 0.6 to 1.2 V, depending on the layer, so only the mean of many is a prediction. A state's shares are as the DFT code divides it among the atoms, and another division would give other shares.", "zero_of_the_shifts": "The blank only adds HfO₂ to HfO₂, which should shift nothing, yet its vacuum step lies 0.26 ± 0.05 V from that of the stack with no layer, for an unknown cause. So the zero of these shifts is unsure by about that much, and those from the blank were mostly more negative than the measured ones.", "threshold_shift_of_all_cells_V": {"mean": -0.287, "standard_error": 0.1, "cells": 124, "mean_from_the_stack_with_no_layer": -0.021}, "r2SCAN": {"vacuum_step_hafnia_less_silica_eV": -2.096, "slab_gap_eV": 2.806, "highest_filled_state_shares": {"O": 0.94, "Si": 0.0, "Hf": 0.01, "P": 0.04, "Ga": 0.01}, "lowest_empty_state_shares": {"O": 0.38, "Si": 0.0, "Hf": 0.61, "P": 0.0, "Ga": 0.0}, "threshold_shift_V": 0.266, "largest_force_left_eV_per_angstrom": 0.112, "dopants": {"Ga": {"effective_coordination_number": 4.43, "oxygen_bond_angstrom": 1.884, "share_of_its_oxygens_on_Si": 0.0, "share_of_its_oxygens_on_Hf": 0.44}, "P": {"effective_coordination_number": 3.86, "oxygen_bond_angstrom": 1.534, "share_of_its_oxygens_on_Si": 0.13, "share_of_its_oxygens_on_Hf": 0.52}}, "Si_O_Si_bridges": 46, "oxygens_on_one_Si": 4, "O_O_bonds": 0}, "structure_from_the_learned_potentials": {"cell_angstrom": [10.5, 10.5, 30.0], "elements": "O O Si O O Si O O O O Si Si O Si O O Si Si Si O Si O O O Si Si O O O O Si Si O O O O Si O O O O O Si O Si Si O Si O O O O Si O O O O O O O O Si O Si Si Si O O Si O O O O O Hf O O O O O O Hf Hf Hf Hf O Hf Hf O O O O O O O Hf O Hf O O O O O O Hf O Hf Hf O O Hf O Hf O O O O O Hf Hf Hf O O Hf O O O Hf O O O Hf Hf O O Hf O O O O Hf Hf O O P O O Ga O P O P O P P O O O P O O O O Ga O O O O O O", "tags": "10011100110111100111001010010100011010000001010000110001011001111111010121122121211112211111222221211221122211222122111111112222111221221211222211111111111111111111111111", "positions_angstrom": [[9.977, 5.394, 10.652], [4.109, 6.675, 7.424], [1.584, 4.051, 7.947], [0.466, 7.778, 12.933], [7.41, 5.808, 10.956], [0.779, 4.401, 10.836], [2.352, 7.379, 5.67], [8.678, 5.124, 7.564], [3.713, 2.206, 10.03], [8.628, 3.223, 9.586], [1.629, 8.667, 6.391], [8.725, 5.314, 11.702], [3.291, 6.546, 12.782], [1.872, 8.856, 9.595], [6.63, 10.143, 12.207], [1.655, 8.47, 8.017], [7.398, 9.168, 8.48], [3.869, 7.483, 11.59], [8.0, 10.23, 11.394], [4.75, 1.378, 12.183], [3.836, 0.393, 6.249], [2.869, 3.189, 7.479], [5.004, 6.528, 10.954], [0.127, 3.354, 7.783], [2.785, 5.005, 12.986], [7.943, 5.652, 6.2], [7.91, 9.407, 5.38], [2.831, 7.794, 10.357], [6.96, 10.434, 7.56], [2.408, 10.38, 9.724], [5.672, 6.67, 7.843], [6.789, 10.482, 5.939], [5.194, 10.15, 5.699], [0.514, 8.918, 10.51], [4.309, 8.969, 12.172], [5.534, 3.272, 6.605], [0.069, 9.083, 12.042], [0.074, 8.82, 5.903], [6.182, 8.06, 8.539], [6.534, 6.389, 6.512], [7.602, 4.289, 5.328], [2.514, 9.981, 5.997], [3.943, 3.288, 6.249], [4.992, 10.397, 10.108], [9.007, 8.393, 6.106], [5.11, 10.336, 11.732], [3.984, 0.674, 7.854], [2.973, 6.073, 6.418], [8.116, 2.613, 7.23], [3.692, 1.853, 5.495], [0.247, 2.856, 11.019], [1.732, 4.43, 9.538], [9.042, 3.619, 8.078], [3.614, 4.779, 5.595], [7.008, 1.477, 5.294], [3.536, 3.803, 12.192], [8.846, 6.849, 5.553], [1.36, 4.958, 12.213], [8.577, 3.756, 12.144], [8.65, 8.45, 7.704], [5.913, 5.393, 8.812], [3.762, 0.71, 9.418], [8.985, 9.209, 12.139], [9.128, 2.694, 11.041], [4.457, 2.794, 11.374], [5.96, 5.327, 10.439], [8.972, 6.277, 12.996], [5.668, 3.778, 10.863], [7.038, 2.917, 6.064], [7.838, 9.694, 9.898], [1.665, 5.462, 7.169], [8.636, 1.211, 11.371], [0.562, 5.955, 24.699], [0.84, 2.332, 20.207], [3.529, 4.391, 20.52], [8.202, 7.696, 22.69], [5.482, 0.701, 22.885], [0.425, 8.704, 17.262], [8.246, 2.444, 24.645], [8.987, 10.295, 18.194], [0.556, 2.455, 24.704], [0.904, 7.853, 20.854], [3.653, 9.164, 19.375], [8.646, 6.4, 19.265], [2.153, 2.994, 15.554], [0.555, 9.457, 24.706], [6.954, 4.195, 24.272], [7.375, 3.707, 20.396], [9.982, 9.375, 21.003], [3.794, 2.467, 21.155], [0.418, 5.982, 14.606], [0.915, 3.905, 16.93], [8.202, 4.193, 22.687], [8.246, 9.441, 24.651], [5.481, 4.2, 22.882], [1.704, 7.706, 24.276], [0.232, 0.703, 22.888], [2.309, 1.155, 20.714], [2.952, 7.712, 22.69], [1.735, 5.27, 20.356], [0.998, 1.845, 14.378], [8.202, 0.692, 22.692], [5.481, 7.704, 22.884], [2.054, 9.616, 20.651], [0.7, 4.116, 19.092], [0.229, 7.705, 22.89], [4.366, 2.451, 23.171], [6.952, 7.696, 24.275], [4.736, 9.239, 21.079], [2.646, 4.584, 14.525], [1.702, 0.705, 24.28], [8.251, 5.94, 24.645], [9.617, 2.45, 23.174], [3.611, 0.692, 19.207], [5.805, 2.449, 24.699], [2.998, 9.457, 24.65], [4.476, 6.033, 21.103], [9.143, 4.207, 19.692], [4.452, 2.394, 18.197], [9.065, 9.216, 16.486], [5.939, 7.532, 20.637], [10.017, 10.499, 15.11], [1.958, 7.736, 19.022], [8.451, 10.329, 20.006], [2.953, 4.203, 22.686], [3.003, 5.956, 24.64], [3.0, 2.458, 24.648], [9.619, 5.949, 23.173], [2.9, 9.024, 17.28], [9.898, 6.578, 20.901], [7.361, 5.377, 18.001], [9.615, 9.452, 23.177], [6.951, 0.696, 24.277], [8.343, 7.452, 17.36], [5.809, 5.949, 24.696], [4.37, 5.952, 23.168], [5.516, 3.554, 19.528], [0.231, 4.2, 22.888], [2.892, 3.579, 18.771], [2.809, 1.566, 16.907], [1.707, 4.203, 24.274], [4.365, 9.453, 23.175], [5.804, 9.448, 24.703], [2.952, 0.71, 22.693], [5.192, 2.844, 14.994], [10.396, 5.904, 18.298], [4.86, 10.055, 15.587], [0.172, 5.586, 16.441], [4.971, 7.772, 18.979], [7.642, 6.095, 16.639], [7.145, 5.825, 20.574], [6.054, 0.356, 16.109], [5.772, 0.85, 17.535], [1.729, 7.973, 17.468], [10.02, 6.964, 13.908], [1.864, 6.72, 16.671], [7.293, 10.017, 15.975], [4.936, 3.333, 16.478], [0.753, 0.329, 14.306], [1.972, 10.038, 14.788], [6.524, 6.456, 15.78], [7.792, 1.754, 20.306], [5.743, 3.794, 14.04], [3.167, 10.483, 16.067], [8.846, 5.363, 16.001], [0.646, 10.439, 12.79], [9.328, 7.928, 14.835], [7.588, 8.501, 19.949], [3.858, 2.142, 14.648], [6.267, 1.617, 15.19]]}, "structure_after_r2SCAN": {"cell_angstrom": [10.5, 10.5, 30.0], "elements": "O O Si O O Si O O O O Si Si O Si O O Si Si Si O Si O O O Si Si O O O O Si Si O O O O Si O O O O O Si O Si Si O Si O O O O Si O O O O O O O O Si O Si Si Si O O Si O O O O O Hf O O O O O O Hf Hf Hf Hf O Hf Hf O O O O O O O Hf O Hf O O O O O O Hf O Hf Hf O O Hf O Hf O O O O O Hf Hf Hf O O Hf O O O Hf O O O Hf Hf O O Hf O O O O Hf Hf O O P O O Ga O P O P O P P O O O P O O O O Ga O O O O O O", "tags": "10011100110111100111001010010100011010000001010000110001011001111111010121122121211112211111222221211221122211222122111111112222111221221211222211111111111111111111111111", "positions_angstrom": [[10.022, 5.373, 10.702], [4.109, 6.675, 7.424], [1.584, 4.051, 7.947], [0.523, 7.702, 12.873], [7.45, 5.793, 10.983], [0.809, 4.359, 10.842], [2.352, 7.379, 5.67], [8.678, 5.124, 7.564], [3.742, 2.186, 10.042], [8.628, 3.238, 9.586], [1.629, 8.667, 6.391], [8.758, 5.28, 11.735], [3.315, 6.519, 12.778], [1.907, 8.836, 9.59], [6.679, 10.089, 12.209], [1.655, 8.47, 8.017], [7.398, 9.168, 8.48], [3.902, 7.456, 11.584], [8.047, 10.202, 11.394], [4.823, 1.352, 12.169], [3.836, 0.393, 6.249], [2.869, 3.189, 7.479], [5.039, 6.497, 10.963], [0.127, 3.354, 7.783], [2.857, 4.964, 12.992], [7.943, 5.652, 6.2], [7.91, 9.407, 5.38], [2.865, 7.767, 10.351], [6.96, 10.434, 7.56], [2.453, 10.353, 9.743], [5.672, 6.67, 7.843], [6.789, 10.482, 5.939], [5.194, 10.15, 5.699], [0.547, 8.895, 10.497], [4.348, 8.944, 12.155], [5.534, 3.272, 6.605], [0.146, 9.047, 12.038], [0.074, 8.82, 5.903], [6.182, 8.06, 8.539], [6.534, 6.389, 6.512], [7.602, 4.289, 5.328], [2.514, 9.981, 5.997], [3.943, 3.288, 6.249], [5.045, 10.386, 10.094], [9.007, 8.393, 6.106], [5.164, 10.304, 11.718], [3.984, 0.674, 7.854], [2.973, 6.073, 6.418], [8.116, 2.613, 7.23], [3.692, 1.853, 5.495], [0.257, 2.82, 10.995], [1.748, 4.419, 9.537], [9.042, 3.619, 8.078], [3.614, 4.779, 5.595], [7.008, 1.477, 5.294], [3.683, 3.789, 12.241], [8.846, 6.849, 5.553], [1.442, 4.849, 12.219], [8.599, 3.719, 12.15], [8.65, 8.45, 7.704], [5.913, 5.393, 8.812], [3.796, 0.69, 9.422], [9.075, 9.252, 12.178], [9.138, 2.677, 11.024], [4.529, 2.768, 11.359], [6.006, 5.311, 10.435], [9.054, 6.19, 13.06], [5.738, 3.748, 10.836], [7.038, 2.917, 6.064], [7.876, 9.641, 9.909], [1.665, 5.462, 7.169], [8.641, 1.195, 11.332], [1.031, 5.581, 24.677], [1.31, 2.178, 20.324], [3.918, 4.046, 20.539], [8.671, 7.322, 22.668], [5.95, 0.327, 22.864], [0.838, 8.563, 17.105], [8.715, 2.07, 24.623], [9.368, 10.05, 18.298], [1.025, 2.081, 24.682], [1.438, 7.27, 20.816], [4.001, 8.88, 19.351], [9.005, 6.211, 19.327], [2.506, 2.87, 15.546], [1.024, 9.083, 24.684], [7.423, 3.821, 24.25], [7.791, 3.415, 20.398], [10.366, 9.008, 20.996], [4.169, 2.091, 21.125], [0.596, 5.956, 14.592], [1.247, 3.756, 16.966], [8.671, 3.819, 22.665], [8.715, 9.067, 24.629], [5.95, 3.826, 22.86], [2.173, 7.332, 24.254], [0.7, 0.329, 22.866], [2.64, 0.791, 20.766], [3.421, 7.338, 22.668], [2.168, 5.204, 20.393], [1.376, 1.718, 14.373], [8.671, 0.318, 22.67], [5.95, 7.33, 22.862], [2.47, 9.194, 20.719], [1.065, 3.949, 19.097], [0.698, 7.331, 22.868], [4.835, 2.077, 23.149], [7.421, 7.322, 24.253], [5.154, 8.919, 21.047], [2.759, 4.515, 14.532], [2.171, 0.331, 24.258], [8.72, 5.566, 24.623], [10.086, 2.076, 23.152], [3.863, 0.398, 19.194], [6.274, 2.075, 24.677], [3.466, 9.083, 24.628], [4.903, 5.658, 21.092], [9.518, 3.915, 19.592], [4.763, 2.132, 18.224], [9.412, 9.106, 16.521], [6.272, 7.189, 20.585], [10.387, 10.41, 15.181], [2.307, 7.557, 18.905], [8.84, 9.991, 20.11], [3.422, 3.829, 22.664], [3.471, 5.582, 24.618], [3.469, 2.084, 24.626], [10.088, 5.575, 23.151], [3.321, 8.794, 17.186], [10.3, 6.167, 20.961], [7.67, 5.31, 18.05], [10.084, 9.078, 23.155], [7.42, 0.322, 24.255], [8.767, 7.33, 17.417], [6.278, 5.575, 24.674], [4.838, 5.578, 23.146], [5.868, 3.253, 19.573], [0.7, 3.826, 22.866], [3.221, 3.382, 18.778], [3.181, 1.369, 16.85], [2.176, 3.829, 24.252], [4.834, 9.079, 23.153], [6.273, 9.074, 24.681], [3.421, 0.336, 22.671], [5.598, 2.838, 15.096], [10.798, 5.767, 18.364], [5.215, 9.982, 15.438], [0.507, 5.442, 16.432], [5.283, 7.449, 18.954], [8.001, 6.029, 16.694], [7.548, 5.513, 20.626], [6.39, 0.242, 16.056], [6.039, 0.629, 17.507], [2.105, 7.792, 17.354], [10.144, 6.895, 13.907], [2.203, 6.51, 16.597], [7.648, 9.929, 15.976], [5.303, 3.193, 16.608], [1.078, 0.209, 14.304], [2.319, 9.901, 14.703], [6.906, 6.445, 15.836], [8.21, 1.47, 20.378], [6.21, 3.842, 14.248], [3.517, 10.275, 16.013], [9.172, 5.22, 16.085], [0.849, 10.337, 12.801], [9.478, 7.87, 14.839], [7.964, 8.145, 19.961], [4.255, 2.22, 14.655], [6.632, 1.561, 15.238]]}, "run_times": ["melt and quench of 2 cells with the learned potential PET-MAD, 64 runs (170 atoms): 2,056 to 5,456 s each on 4 vCPUs (AMD EPYC, Intel Xeon).", "r²SCAN relaxation, 127 runs (170 atoms): 117 to 1,226 s each on 16 vCPUs (AMD EPYC, Intel Xeon).", "HSE06 single point, 4 runs (170 atoms): 515 to 1,251 s each on 16 vCPUs (AMD EPYC, Intel Xeon)."]}